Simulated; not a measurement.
{"formula": "Zr5Al4", "space_group": "P6_3/mcm", "property": "surface energy and work function", "of": {"face": "(1 0 -1 0)", "termination": "Al, with Zr at 0.27 Å beneath it as cut"}, "method": {"name": "r²SCAN on a slab", "program": "dft", "known_error": "In our r²SCAN tests, work functions were 0.2 eV too low on average and up to 0.7 (37 faces of 16 crystals), and five elements' mean surface energies within 21% of measurement; compounds' are untested."}, "notes": ["The surface stress is rough: in our test on one face of a metal, it went from 0.8 to 1.9 N/m with the mesh and the thickness.", "The cut breaks 24.5 Zr–Al (2.87 to 3.04 Å) and 16.4 Zr–Zr (3.34 Å) bonds per nm², for the two new faces together.", "The slab is bare and stoichiometric. A learned potential (PET-OMat) chose its cut and starting positions, from which r²SCAN relaxed it. A reconstruction may have been missed, and no other thickness was tried."], "values": {"surface_energy_J_per_m2": 1.72, "work_function_eV": 4.46, "tensile_surface_stress_averaged_over_directions_N_per_m": 1.4, "outer_atoms_move_out_from_slab_middle_A": {"Al": -0.06}}, "structure": {"cell": {"a": 8.441, "c": 5.794}, "sites": [["Zr", "4d", "1/3", "2/3", 0], ["Zr", "6g", 0.2902, 0, 0.25], ["Al", "2b", 0, 0, 0], ["Al", "6g", 0.63, 0, 0.25]], "relaxed_in": "r²SCAN", "starting_structure": "a calculated one from the Materials Project", "slab": {"atoms": 36, "thickness_A": 14.6, "surface_cell": {"a": 5.79, "b": 8.44, "gamma": 90.0}}}, "ground_state": {"method": "r²SCAN", "program": "dft", "energy_above_hull_meV_per_atom": 64, "magnetic_order": "none"}, "run_times": {"this_property": ["The learned potential PET-OMat, first guess at the structure, which DFT may not use (18 atoms): 10 s on 4 vCPUs (Intel Xeon).", "The learned potential PET-OMat, screening and relaxations of candidate slabs, 4 runs: from 85 s (at most 112 atoms, 1 face) to 5.6 min (at most 112 atoms, 11 faces) on 16 vCPUs, summing to 11 min.", "r²SCAN relaxation in a fixed cell, 5 runs (cell with vacuum): from 24 s (36 atoms, 35 k-points, 5 steps) to 4.1 min (108 atoms, 10 k-points, 6 steps) on 16 vCPUs (AMD EPYC), summing to 10 min.", "r²SCAN single point, 10 runs: from 14 s (18 atoms, 588 k-points) to 2.5 min (108 atoms, 21 k-points, cell with vacuum) on 16 vCPUs (AMD EPYC), summing to 11 min.", "Together these used 8.5 vCPU-hours.", "These runs were for 5 cuts of its faces together."]}}